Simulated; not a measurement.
{"material": "amorphous SiO₂/largely crystalline HfO₂ with an oxide layer of 75% Sm and 25% Zr", "family": "dipole layers between amorphous silica and largely crystalline hafnia", "design": {"dopant": "Zr", "codopant": "Sm", "share": 75}, "added_cations_1e14_per_cm2": {"Sm": 5.44, "Zr": 1.81}, "method": "Learned potentials made this structure. NEP89 quenched the two films, and PET-MAD relaxed them, and then, with every mass set to 25 u, melted the middle of the stack at 5000 K, held it at 3200 K for 4.5 ps, cooled it to 1400 K in 9 ps and then to 100 K, and relaxed it. r²SCAN in our DFT code at 500 eV (PAW, Γ point, dipole correction) then relaxed it for up to 12 steps, towards 0.12 eV/Å. Atoms tagged 0 stayed where the potentials put them, and those tagged 2 moved as one body. The undoped stacks' and crystalline oxides' values were calculated beforehand in our DFT code, with the same PAW files. A threshold shift is the vacuum step of a blank, which is the same stack with a layer of HfO₂, less this stack's. The learned potential is poor for open 4f shells, so it melted Y in place of Sm, and only the DFT relaxation tells the two apart. There Sm is trivalent, with its 4f electrons held in the core, so their levels are left out of the gap.", "check_against_measurements": "This method missed its check: for six elements, differences between mean shifts were 0.32 V off, where 0.25 was allowed and predicting no change gives 0.44. That supports a large change's direction, and not its size. The other quantities are unchecked. No measured shift was compared for Sm. No measured shift was compared for Zr.", "limits": "There is no silicon channel, gate metal or fixed charge, and the layer was put at the interface by hand. The potentials have no explicit long-range electrostatics. PET-MAD's energies favour large dipoles more than r²SCAN's do, so it probably exaggerates differences between layers. The slab's free faces can set its gap. The melt's height is fixed by an assumed volume for each oxide, which the added thickness mostly repeats.", "note": "This is one small glass. Its step scatters from glass to glass by 0.6 to 1.2 V, depending on the layer, so only the mean of many is a prediction. A state's shares are as our DFT code divides it among the atoms, and another division would give other shares.", "caution": "Some of these results are doubtful; see the notes after them.", "zero_of_the_shifts": "The blank only adds HfO₂ to HfO₂, which should shift nothing, yet its vacuum step lies 0.26 ± 0.05 V from that of the stack with no layer, for an unknown cause. So the zero of these shifts is unsure by about that much, and those from the blank were mostly more negative than the measured ones.", "threshold_shift_of_all_cells_V": {"mean": -0.406, "standard_error": 0.067, "cells": 128, "mean_from_the_stack_with_no_layer": -0.142}, "r2SCAN": {"vacuum_step_hafnia_less_silica_eV": -0.934, "slab_gap_eV": 3.632, "highest_filled_state_shares": {"O": 0.95, "Si": 0.0, "Hf": 0.04, "Sm": 0.0, "Zr": 0.0}, "lowest_empty_state_shares": {"O": 0.41, "Si": 0.0, "Hf": 0.59, "Sm": 0.0, "Zr": 0.0}, "threshold_shift_V": -0.74, "largest_force_left_eV_per_angstrom": 0.084, "dopants": {"Sm": {"effective_coordination_number": 5.3, "oxygen_bond_angstrom": 2.336, "share_of_its_oxygens_on_Si": 0.42, "share_of_its_oxygens_on_Hf": 0.54}, "Zr": {"effective_coordination_number": 6.1, "oxygen_bond_angstrom": 2.162, "share_of_its_oxygens_on_Si": 0.43, "share_of_its_oxygens_on_Hf": 0.5}}, "Si_O_Si_bridges": 42, "oxygens_on_one_Si": 12, "O_O_bonds": 0}, "structure_from_the_learned_potentials": {"cell_angstrom": [10.5, 10.5, 29.0], "elements": "O O O Si O O O Si Si Si O O O O Si O O O O O O O O O O Si Si O O O Si Si O Si O O Si O O O Si Si Si O Si O O Si O O O O O O O O Si O Si O O Si Si O Si O Si Si O Si O O O Hf O O Hf O O Hf O O O Hf O O Hf Hf Hf O O Hf Hf O O O Hf Hf O O O O O O O Hf O Hf Hf Hf O O O O O O O Hf O O Hf O O Hf O Hf O O O Hf Hf O Hf O O O O O O O O Hf Hf O O Sm Sm Sm Sm O Zr O O O Sm Zr O O O O O O Sm O O", "tags": "100111011010110110000010100110101110001000001010011100100010110000110111221221111112122221112211212222122111121212221111221121111111212112222121111111111111111111111", "positions_angstrom": [[7.035, 0.499, 11.961], [8.244, 7.063, 5.036], [1.873, 1.411, 6.855], [3.564, 5.894, 13.665], [3.424, 6.042, 15.248], [2.2, 6.429, 10.137], [1.326, 9.439, 7.124], [6.612, 4.681, 10.6], [9.865, 2.713, 9.478], [7.905, 9.722, 8.331], [10.205, 1.196, 12.306], [9.821, 8.393, 6.314], [6.419, 8.422, 11.816], [0.267, 7.532, 11.924], [4.308, 3.884, 6.244], [2.116, 0.51, 11.679], [4.122, 4.417, 13.237], [9.495, 9.501, 8.661], [7.973, 9.884, 5.12], [5.726, 4.216, 5.521], [7.394, 2.097, 5.388], [3.8, 10.243, 7.349], [1.887, 2.915, 12.605], [7.485, 3.846, 7.437], [7.42, 5.575, 9.467], [7.238, 3.66, 5.824], [0.405, 1.994, 6.604], [0.782, 2.487, 10.272], [5.872, 3.492, 9.784], [1.698, 5.361, 7.591], [6.078, 6.945, 12.353], [2.68, 9.256, 7.972], [3.564, 3.557, 10.691], [3.057, 9.901, 10.947], [8.69, 2.095, 10.375], [7.784, 0.582, 7.45], [1.443, 4.853, 6.06], [3.001, 4.612, 5.55], [10.344, 2.926, 15.935], [8.394, 4.509, 5.046], [8.338, 4.94, 8.295], [3.43, 1.327, 7.244], [1.965, 6.646, 8.53], [0.536, 7.417, 8.587], [6.264, 9.888, 11.097], [4.382, 4.26, 7.848], [9.534, 4.28, 9.213], [0.031, 8.687, 7.717], [7.431, 8.528, 7.292], [2.415, 9.712, 9.489], [2.743, 9.122, 15.898], [4.646, 10.153, 10.934], [0.649, 3.451, 5.967], [0.347, 5.81, 5.257], [6.956, 9.75, 9.626], [4.195, 2.248, 6.157], [9.213, 5.822, 5.572], [9.158, 5.789, 7.199], [3.515, 3.148, 12.305], [9.852, 1.128, 5.724], [7.29, 6.338, 13.217], [9.881, 4.109, 14.969], [8.248, 0.815, 5.896], [3.086, 7.684, 7.911], [8.273, 8.459, 5.877], [10.147, 2.132, 8.0], [1.821, 7.175, 11.547], [4.356, 3.332, 9.254], [3.798, 1.894, 8.717], [1.08, 1.814, 11.705], [2.72, 8.525, 11.756], [4.77, 7.015, 13.379], [9.238, 1.051, 21.688], [5.315, 9.888, 22.389], [9.454, 2.298, 19.044], [4.041, 2.745, 23.587], [5.514, 6.209, 22.077], [5.866, 0.771, 17.272], [9.612, 8.047, 21.233], [2.265, 4.358, 19.834], [2.311, 7.004, 17.85], [9.882, 5.93, 20.173], [1.596, 2.475, 20.404], [2.934, 7.771, 23.333], [8.494, 5.814, 17.967], [1.146, 4.421, 21.894], [5.408, 2.675, 22.046], [7.868, 1.009, 23.225], [0.477, 6.418, 21.876], [5.178, 10.128, 14.703], [7.042, 2.312, 14.395], [4.563, 2.474, 17.43], [2.694, 4.424, 23.196], [3.495, 9.726, 23.782], [9.071, 3.804, 21.385], [7.353, 6.983, 21.012], [0.076, 2.62, 22.154], [2.509, 0.712, 20.078], [6.113, 8.157, 22.878], [6.963, 5.996, 23.574], [3.9, 4.328, 21.551], [6.428, 4.394, 21.67], [0.542, 0.199, 17.23], [8.828, 9.53, 23.187], [1.24, 8.366, 22.424], [6.891, 0.47, 15.396], [0.546, 5.241, 14.94], [1.536, 8.817, 17.405], [9.14, 4.224, 19.292], [8.089, 7.63, 22.748], [3.434, 4.141, 18.211], [9.237, 2.678, 23.706], [0.464, 10.377, 19.843], [1.563, 2.754, 23.759], [1.664, 6.18, 23.638], [1.218, 0.762, 22.218], [3.865, 1.572, 19.075], [6.191, 9.526, 18.51], [5.782, 3.958, 16.781], [5.06, 6.183, 19.671], [10.325, 9.859, 21.625], [3.968, 7.798, 21.675], [8.132, 9.677, 19.402], [10.157, 0.991, 15.618], [6.252, 0.066, 23.964], [6.338, 5.518, 18.155], [2.558, 9.389, 19.07], [3.353, 2.14, 15.987], [9.901, 8.136, 17.674], [3.662, 7.627, 19.533], [9.445, 0.472, 18.58], [7.077, 8.973, 16.105], [8.0, 4.322, 23.072], [0.756, 4.448, 18.527], [6.531, 0.947, 21.66], [2.168, 6.333, 20.453], [7.064, 7.634, 18.33], [6.762, 2.761, 23.555], [9.393, 6.054, 23.084], [3.918, 0.949, 21.711], [4.119, 6.037, 23.596], [8.766, 7.476, 19.404], [2.793, 1.145, 23.357], [8.733, 0.264, 14.278], [5.202, 9.414, 20.203], [4.794, 8.111, 15.684], [1.949, 5.12, 16.751], [3.25, 0.629, 14.486], [9.502, 6.117, 13.225], [6.403, 6.375, 16.105], [8.276, 7.331, 16.279], [9.384, 7.827, 14.547], [0.99, 0.076, 14.423], [7.352, 3.955, 11.848], [6.506, 4.44, 14.738], [8.212, 2.116, 12.373], [5.653, 5.87, 11.21], [8.571, 5.069, 15.303], [4.708, 8.323, 17.833], [2.276, 6.177, 12.742], [4.227, 1.868, 12.895], [9.513, 3.658, 13.438], [10.156, 9.525, 13.169], [7.141, 4.052, 19.142], [8.512, 0.733, 16.792]]}, "structure_after_r2SCAN": {"cell_angstrom": [10.5, 10.5, 29.0], "elements": "O O O Si O O O Si Si Si O O O O Si O O O O O O O O O O Si Si O O O Si Si O Si O O Si O O O Si Si Si O Si O O Si O O O O O O O O Si O Si O O Si Si O Si O Si Si O Si O O O Hf O O Hf O O Hf O O O Hf O O Hf Hf Hf O O Hf Hf O O O Hf Hf O O O O O O O Hf O Hf Hf Hf O O O O O O O Hf O O Hf O O Hf O Hf O O O Hf Hf O Hf O O O O O O O O Hf Hf O O Sm Sm Sm Sm O Zr O O O Sm Zr O O O O O O Sm O O", "tags": "100111011010110110000010100110101110001000001010011100100010110000110111221221111112122221112211212222122111121212221111221121111111212112222121111111111111111111111", "positions_angstrom": [[7.083, 0.45, 11.917], [8.244, 7.063, 5.036], [1.873, 1.411, 6.855], [3.589, 5.922, 13.522], [3.597, 6.008, 15.106], [2.289, 6.409, 10.098], [1.326, 9.439, 7.124], [6.622, 4.641, 10.584], [9.884, 2.739, 9.464], [7.905, 9.722, 8.331], [10.272, 1.192, 12.184], [9.821, 8.393, 6.314], [6.47, 8.387, 11.663], [0.249, 7.447, 11.669], [4.308, 3.884, 6.244], [2.199, 0.582, 11.612], [4.171, 4.464, 13.087], [9.495, 9.501, 8.661], [7.973, 9.884, 5.12], [5.726, 4.216, 5.521], [7.394, 2.097, 5.388], [3.8, 10.243, 7.349], [1.977, 2.919, 12.574], [7.485, 3.846, 7.437], [7.427, 5.559, 9.466], [7.238, 3.66, 5.824], [0.405, 1.994, 6.604], [0.819, 2.574, 10.243], [5.881, 3.437, 9.79], [1.698, 5.361, 7.591], [6.043, 6.947, 12.211], [2.68, 9.256, 7.972], [3.521, 3.662, 10.588], [3.061, 9.907, 10.915], [8.697, 2.12, 10.329], [7.784, 0.582, 7.45], [1.443, 4.853, 6.06], [3.001, 4.612, 5.55], [10.519, 2.942, 15.799], [8.394, 4.509, 5.046], [8.338, 4.94, 8.295], [3.43, 1.327, 7.244], [1.965, 6.646, 8.53], [0.536, 7.417, 8.587], [6.273, 9.884, 11.055], [4.382, 4.26, 7.848], [9.561, 4.306, 9.189], [0.031, 8.687, 7.717], [7.431, 8.528, 7.292], [2.393, 9.722, 9.475], [2.871, 9.1, 15.742], [4.649, 10.104, 10.922], [0.649, 3.451, 5.967], [0.347, 5.81, 5.257], [6.925, 9.782, 9.575], [4.195, 2.248, 6.157], [9.213, 5.822, 5.572], [9.158, 5.789, 7.199], [3.576, 3.2, 12.174], [9.852, 1.128, 5.724], [7.204, 6.364, 13.14], [10.012, 4.091, 14.801], [8.248, 0.815, 5.896], [3.086, 7.684, 7.911], [8.273, 8.459, 5.877], [10.147, 2.132, 8.0], [1.825, 7.16, 11.466], [4.368, 3.336, 9.228], [3.798, 1.894, 8.717], [1.135, 1.86, 11.651], [2.625, 8.567, 11.743], [4.693, 7.1, 13.139], [9.485, 0.977, 21.492], [5.561, 9.813, 22.193], [9.706, 2.235, 18.887], [4.288, 2.671, 23.391], [5.76, 6.134, 21.881], [6.035, 0.722, 17.101], [9.854, 7.979, 21.035], [2.519, 4.271, 19.698], [2.52, 6.949, 17.674], [10.115, 5.87, 19.978], [1.84, 2.392, 20.245], [3.181, 7.696, 23.137], [8.73, 5.739, 17.759], [1.393, 4.347, 21.698], [5.654, 2.601, 21.85], [8.115, 0.934, 23.029], [0.723, 6.343, 21.68], [5.357, 10.12, 14.506], [7.154, 2.243, 14.238], [4.746, 2.432, 17.266], [2.941, 4.35, 23.0], [3.742, 9.651, 23.586], [9.324, 3.733, 21.195], [7.598, 6.898, 20.81], [0.322, 2.545, 21.958], [2.741, 0.626, 19.92], [6.36, 8.082, 22.682], [7.209, 5.921, 23.378], [4.147, 4.254, 21.355], [6.675, 4.319, 21.474], [0.723, 0.168, 17.032], [9.075, 9.455, 22.991], [1.486, 8.292, 22.228], [7.051, 0.398, 15.265], [0.652, 5.223, 14.712], [1.706, 8.756, 17.262], [9.375, 4.161, 19.123], [8.336, 7.556, 22.552], [3.665, 4.062, 18.069], [9.484, 2.604, 23.51], [0.689, 10.295, 19.638], [1.81, 2.68, 23.563], [1.911, 6.105, 23.442], [1.465, 0.688, 22.022], [4.056, 1.49, 18.881], [6.428, 9.456, 18.332], [5.98, 3.894, 16.669], [5.28, 6.11, 19.488], [10.572, 9.784, 21.429], [4.214, 7.724, 21.479], [8.365, 9.598, 19.211], [10.298, 0.995, 15.467], [6.498, -0.009, 23.768], [6.563, 5.444, 18.0], [2.783, 9.311, 18.91], [3.545, 2.236, 15.78], [10.121, 8.069, 17.462], [3.873, 7.55, 19.346], [9.664, 0.417, 18.412], [7.27, 8.94, 15.972], [8.247, 4.247, 22.876], [0.98, 4.348, 18.431], [6.778, 0.872, 21.464], [2.402, 6.256, 20.285], [7.297, 7.555, 18.144], [7.008, 2.686, 23.359], [9.639, 5.98, 22.888], [4.164, 0.874, 21.515], [4.366, 5.962, 23.4], [8.997, 7.406, 19.219], [3.04, 1.07, 23.161], [8.862, 0.271, 14.13], [5.464, 9.368, 20.029], [4.95, 8.068, 15.512], [2.089, 4.958, 16.566], [3.386, 0.64, 14.272], [9.439, 5.987, 12.925], [6.575, 6.315, 15.974], [8.441, 7.241, 16.113], [9.45, 7.735, 14.341], [1.108, 0.065, 14.266], [7.409, 3.992, 11.847], [6.489, 4.395, 14.532], [8.283, 2.053, 12.358], [5.625, 5.832, 11.109], [8.675, 5.017, 15.089], [4.927, 8.287, 17.694], [2.251, 6.184, 12.678], [4.4, 1.95, 12.649], [9.64, 3.542, 13.3], [10.277, 9.443, 12.98], [7.379, 3.986, 18.98], [8.684, 0.722, 16.65]]}, "notes_on_the_results": {"known_limit": "Where our DFT code holds a lanthanide's 4f shell in the core, it uses pslibrary's PAW files with an added f projector. That projector was set by agreement with VASP, so a repeat in VASP isn't wholly independent. "}, "run_times": ["melt and quench of 2 cells with the learned potential PET-MAD, 64 runs (165 atoms): 2,221 to 6,675 s each on 4 vCPUs (AMD EPYC, Intel Xeon).", "r²SCAN relaxation in our DFT code, 128 runs (165 atoms): 161 to 1,222 s each on 16 vCPUs (AMD EPYC, Intel Xeon).", "HSE06 single point in our DFT code, 4 runs (165 atoms): 526 to 1,057 s each on 16 vCPUs (AMD EPYC, Intel Xeon)."]}